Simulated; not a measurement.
{"defect": "Hf in place of Si", "place": "1.5 Å into the amorphous SiO₂ from interface 2, the first interface of SiO₂ with Hf₀.₅Zr₀.₅O₂", "stack": "Hf₀.₅Zr₀.₅O₂/SiO₂ on Si(001)", "series": ["Hf on the Si site of amorphous SiO₂ in a stack of Hf₀.₅Zr₀.₅O₂/SiO₂ on Si(001), by its depth at interface 2, the first interface of SiO₂ with Hf₀.₅Zr₀.₅O₂"], "model": "The clean cell has 289 atoms and is 10.9 × 10.9 Å in the plane. It repeats 16 Å of Si, 6 Å of amorphous SiO₂, 10 Å of amorphous Hf₀.₅Zr₀.₅O₂ and 6 Å of amorphous SiO₂, with no vacuum. The cell is a periodic stack of 16 Å of Si(001), at its own r²SCAN lattice in the plane, and 10 Å of amorphous Hf₀.₅Zr₀.₅O₂, of about 7.5 g/cm³, with 6 Å of amorphous SiO₂ between them on each side. The channel's two faces have 24 Si–O and 4 Si–H bonds, and 2 Si–Si between their own atoms. The film has just enough oxygen to close every shell. The learned potentials NEP89 and PET-MAD melted the film and cooled it over about 160 ps, with restraints that kept the faces' chosen bonds, the layers and a small dipole, and kept it from crystallising. It was chosen from several such quenches for a clean gap and a weak field in the channel, in r²SCAN, as HfO₂/SiO₂ on Si(001), whose elements were then changed. r²SCAN made and undid 12 defects in it, to let it settle, and relaxed its atoms and its period. A real interface has many local structures, and this is only one model.", "method": "Plane-wave PAW DFT in our DFT code, with waves that fade out about a cutoff of 510 eV and end at 561, the one k-point (¼, ¼, ¼) and 0.01 eV of Gaussian smearing. The meta-GGA r²SCAN and the screened hybrid HSE06 each relaxed all the atoms, at a fixed lattice. The learned potential PET-MAD, which knows no charge, relaxed 40 starts near this site and proposed 10 forms. Rough neutral single points, and then the relaxed states' orbitals, suggested which charges could be stable with the Fermi level between about -1.6 and 2.7 eV on HSE06's scale below. No charge past ±4 was tried, nor past ±2 in a cell that differs from the clean one only by an O atom or an added H. r²SCAN relaxed the likeliest forms, and some that were built by rule, with the charge 0 or −1. In each charge that it held, it also relaxed any new form among the lowest two that another learned potential found from those forms and 32 or more distortions. That search had two rounds, whose starts and forms are counted together, repeats included. The second had more and other distortions, and handed up to twice as many forms to r²SCAN. HSE06 relaxed the lowest of them and further starts, with the charge 0 or −1. Each charge's lowest state was then solved again, in every functional, with a free spin and a search for lower electronic states. A charge counts only if it stays at the defect. Its periodic images are removed by this study's own solution of Komsa and Pasquarello's model, with a Gaussian charge and a fitted dipole between layers of calculated permittivity, lined up at the far atoms. As a check, HSE06 relaxed each state again in a cell of twice the area, without that search. A layer's band edges are calculated apart, in the same functional on a k-mesh, and lined up by the potential at its inner atoms. They are the bulk material's, and lack a thin layer's confinement, though a monolayer's are those of the lone sheet. A crystal's have r²SCAN's shift from spin–orbit coupling, which nothing else has, and a glass's lie in the tails of its bands. No energy has vibrations or temperature.", "known_errors": "Against 10 measured levels of dangling bonds at Si and SiC under SiO₂, HSE06 was 0.58 eV off on average (28% of the gap). That failed our check, as it did no better between like cases than predicting no change. On Si its +1/0 levels were on average 0.31 eV too low (28%), and its 0/−1 levels 0.13 eV too high (12%). On SiC those of a C adatom over a second-layer C, which may not be the measured centre, were 2.01 eV too high (62%). Against 46 measured levels of main-group defects in bulk crystals, placed in the middle of such stacks' channels, HSE06 gave a value for 43, and was 0.13 eV off on average (7% of the gap). That missed our marks, but beat predicting no change between like cases. Against 24 measured levels of transition metals placed likewise, HSE06 was 0.18 eV off on average (13% of the gap). That passed our check. Against 9 measured levels in insulators, which are less surely assigned, HSE06 gave a value for 7, and was 0.54 eV off on average (8% of the insulator's calculated gap), mostly too low. That missed our marks, but beat predicting no change between like cases. Against 36 measured valence offsets at insulators, HSE06 was 0.73 eV off on average (36% of their size), mostly too low. That missed our marks, but beat predicting no change between like cases. HSE06's isotropic hyperfine couplings were a median of 22% from 9 measured ones. That missed our marks, but beat predicting no change between like cases. This stack's HSE06 barrier for holes from Si into amorphous SiO₂, as a mean over its interfaces, is 0.60 eV (13%) under the median of 4 laboratories' measurements. This stack's HSE06 barrier for electrons from the valence edge of Si into amorphous SiO₂, as a mean over its interfaces, is 0.63 eV (15%) under the median of 2 laboratories' measurements. A 4×4 k-mesh moved r²SCAN's formation energies of seven defects by up to 0.03 eV (about 1%) in a stack on Si that is 12 Å wide, and a Si vacancy's by 0.18 eV (about 5%) in one of 11 Å. The search for forms had one round unless the method says two, and it can miss a lower one, above all in a glass. After one round, a harder search put some charge over 0.1 eV lower in r²SCAN in 18 of 70 random defects, by 0.55 eV on average (19% of those formation energies) and up to 1.3. After two, a third round did so in 8 of 50 others, by 0.47 eV on average (23% of those formation energies) and up to 1.0. A state with fewer than two unpaired electrons had our DFT code's light search for lower electronic states, and its standard one lowered none of 180 such states. In 139 defects, VASP's r²SCAN levels on the same structures differed by 0.02 eV on average (0.8% of the first layer's HSE06 gap).", "notes": ["None of the other charges that were tried gave HSE06 a deep level in that range. This cell can't show a shallow level.", "The defect may have further levels in its own layer's wider gap, since a charge whose orbital lies in the bands of Si can't be kept on it here."], "conventions": "Edges, levels and orbitals count from each functional's own valence edge of Si, where that layer comes nearest to the defect. A formation energy has the Fermi level there, and exchanges atoms with hcp Hf and Si. A solid element has its r²SCAN structure, a dense k-mesh, and no spin unless it's Cr, Mn, Fe, Co or Ni. A hybrid's energy for a metal is a doubtful zero, as the program often warned there of an unstable state, and its search lowered Co and Ni by 0.1 to 0.3 eV an atom. Atoms keep their numbers in the clean stack. The near atoms' places count from the defect's centre, with z across the layers. Each is at its periodic image nearest that, so a bond may cross the cell's edge. An IAO charge is an atom's charge in our DFT code's intrinsic atomic orbitals.", "the_site_in_the_clean_stack_in_HSE06": {"atoms": [{"atom": "Si282", "bonds_angstrom": ["O 1.608", "O 1.621", "O 1.629", "O 1.634"], "bond_angles_degrees": [101.3, 106.3, 107.1, 109.1, 113.5, 119.8], "iao_charge": 1.76}]}, "band_edges_eV": {"HSE06": {"Si": {"valence": 0.0, "conduction": 1.13}, "amorphous SiO₂": {"valence": -3.59, "conduction": 3.88}, "amorphous Hf₀.₅Zr₀.₅O₂": {"valence": -3.1, "conduction": 2.2}}, "HISS": {"Si": {"valence": 0.0, "conduction": 1.41}, "amorphous SiO₂": {"valence": -4.1, "conduction": 4.45}, "amorphous Hf₀.₅Zr₀.₅O₂": {"valence": -3.53, "conduction": 2.57}}, "TASK": {"Si": {"valence": 0.0, "conduction": 1.0}, "amorphous SiO₂": {"valence": -3.34, "conduction": 5.15}, "amorphous Hf₀.₅Zr₀.₅O₂": {"valence": -2.84, "conduction": 2.16}}, "r²SCAN": {"Si": {"valence": 0.0, "conduction": 0.76}, "amorphous SiO₂": {"valence": -2.99, "conduction": 3.37}, "amorphous Hf₀.₅Zr₀.₅O₂": {"valence": -2.63, "conduction": 1.59}}, "G₀W₀ from HSE06, in the bulk crystal, on HSE06's scale, with no like correction to the defect's levels": {"known_error": "G₀W₀'s edges aren't shown to be better than the hybrids'. It has no vertex terms or vibrations, its gap of Si is 1.41 eV, or 26% over the 1.12 measured at room temperature, and a start from r²SCAN made seven crystals' gaps 6 to 15% narrower.", "Si": {"valence": -0.55, "conduction": 0.86}}}, "lowest held charges as the Fermi level rises through the gap of Si": {"HSE06": ["0"], "HISS": ["0"], "TASK": ["0"], "r²SCAN": ["0"]}, "charge_states": [{"charge": "0", "formation_energy_eV": {"HSE06": -0.97, "HISS": -0.93, "r²SCAN": -1.12}, "in_HSE06": {"net_spin_moment_mu_B": 0, "atoms": [{"atom": "Hf290", "bonds_angstrom": {"O190": 1.918, "O127": 1.943, "O139": 1.956, "O169": 2.058, "O220": 2.314}, "iao_charge": 1.58}], "new_bonds_angstrom": {"O127–Hf290": 1.94, "O139–Hf290": 1.96, "O169–Hf290": 2.06, "O190–Hf290": 1.92, "O220–Hf290": 2.31}, "largest_move_of_a_host_atom_angstrom": {"within 5 Å": 0.75, "beyond": 0.18}, "included_correction_for_periodic_images_eV": -0.01, "near_atoms_angstrom": {"Hf290": [0.0, 0.0, 0.0], "O190": [1.72, -0.65, 0.53], "O127": [-1.23, -1.17, 0.95], "O139": [0.1, 1.7, 0.95], "O169": [-0.83, 1.05, -1.56], "O220": [0.16, -1.12, -2.02], "Si160": [-1.18, -0.17, -2.52], "Si271": [-2.54, -0.78, 1.75], "O130": [0.12, -0.05, 3.26], "O143": [-3.02, 0.67, 1.19], "O236": [-2.61, -0.76, -2.02], "Zr230": [1.24, 1.58, 2.8], "Si251": [1.43, -2.15, -2.38], "O249": [2.98, 1.56, 1.52], "Zr260": [3.54, -0.55, 1.3], "Hf140": [-0.33, 3.77, 0.75], "O237": [2.9, -1.55, -2.03]}}, "change of HSE06's formation energy in a cell of twice the area, eV": 0.02, "higher_forms_without_the_electronic_search": {"r²SCAN": [{"eV_higher": 1.63, "net_spin_moment_mu_B": 0, "new_bonds_angstrom": {"O121–Hf239": 2.8, "O127–Hf290": 1.89, "O164–Hf290": 2.08, "O165–Zr274": 2.22, "O169–Hf290": 2.05, "O190–Zr230": 2.41, "O190–Hf290": 1.92, "O220–Hf290": 2.34}, "broken_bonds_angstrom": {"O164–Hf182": 3.09, "Zr208–O273": 3.04, "O215–Zr274": 3.19, "Hf239–O286": 3.47}}]}}], "to_add_to_HSE06's_formation_energies_eV": {"with Si from amorphous SiO₂ that is in equilibrium with the element O": -8.58}, "charges_tried_and_not_held": {"HSE06": {"−1": "an electron lay in the stack's own empty states, wholly or in part"}, "r²SCAN": {"−1": "an electron lay in the stack's own empty states, wholly or in part"}}, "agreement_of_the_functionals": {"formation_energies_of_one_sign": "1 of 1"}, "run_times": ["r²SCAN relaxation in our DFT code, 5 runs (289 atoms): 153 to 670 s each on 16 vCPUs (AMD EPYC, AMD EPYC 9755, Intel Xeon).", "search of the defect's forms with the learned potential PET-MAD, 2 runs (289 atoms): 364 to 423 s each on 16 vCPUs (AMD EPYC).", "r²SCAN single point with a search for lower states in our DFT code, 2 runs (289 atoms): 189 to 235 s each on 32 vCPUs (AMD EPYC).", "r²SCAN rough single points on the proposed forms in our DFT code, 3 runs (289 atoms): 126 to 243 s each on 16 vCPUs (AMD EPYC, Intel Xeon 6975P-C).", "relaxations with a learned potential, and not DFT, 2 runs (289 atoms): 4 to 15 s each on one shared H100.", "r²SCAN relaxation in our DFT code, 2 runs (289 atoms): 16 to 19 s each on one H100.", "HSE06 relaxation in our DFT code (289 atoms): 484 s on 32 vCPUs (AMD EPYC).", "HSE06 single point with a search for lower states in our DFT code (289 atoms): 1,316 s on 32 vCPUs (AMD EPYC).", "HSE06 relaxation in our DFT code, 3 runs (289 to 578 atoms): 30 to 89 s each on one H100.", "HSE06 single point with a search for lower states in our DFT code (289 atoms): 70 s on one H100.", "HISS single point with a search for lower states in our DFT code (289 atoms): 88 s on one H100.", "HISS single point with a search for lower states in our DFT code (289 atoms): 1,552 s on 32 vCPUs (AMD EPYC).", "TASK single point with a search for lower states in our DFT code (289 atoms): 20 s on one H100.", "TASK single point with a search for lower states in our DFT code (289 atoms): 173 s on 32 vCPUs (AMD EPYC).", "HSE06 relaxation in our DFT code (578 atoms): 70 s on one H200."]}